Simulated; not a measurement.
{"formula": "MnPd6Cu", "space_group": "Fm-3m", "property": "magnetic ground state among collinear orders", "method": {"name": "r²SCAN", "program": "dft", "known_error": "On metals of V to Ni other than oxides and halides in our tests, it told rightly whether a magnet has a net moment or is an antiferromagnet in 82 of 96, made strong magnets' net moments 14% too large on average, and gave moments to 13 of 22 that have no magnetic order. Its competing phases and elements may have used any of our builds. Put on one zero, their energies agreed within 0.13 meV per atom in nine of ten, but about one magnetic run in fifty ended in another state."}, "notes": ["The moments are spins alone, and a site's is that within a sphere whose radius is about 0.4 of its atom's shortest bond.", "Plain r²SCAN's moments in the antiferromagnetic metals that we tested were about right where the measured ones are large, but 1 to 2 μB too high where those are about 2 μB or less. Plain r²SCAN also gives moments, small or large, to many metals that have no magnetic order."], "caution": "Some of these results are doubtful; see the notes after them.", "structure": {"cell": {"a": 7.748}, "sites": [["Mn", "4a", 0, 0, 0], ["Pd", "24d", 0, 0.25, 0.25], ["Cu", "4b", 0.5, 0.5, 0.5]], "relaxed_in": "r²SCAN", "starting_structure": "a calculated one, made by putting other elements into a structure from the Materials Project or the Crystallography Open Database and relaxing it with the learned potential PET-OMat"}, "values": {"magnetic_order": "antiferromagnetic", "kind_of_order_is_decided_in_this_method": false, "net_moment_μB_per_formula_unit": 0.0, "site_moments_μB": {"Mn": [4.2, -4.2], "Pd": [0.07, -0.07, 0.0]}, "list_of_orders": [{"order": "parallel spins", "energy_meV_per_magnetic_atom": 0}, {"order": "the ground state's order (spins opposed in half of the Mn–Mn pairs at 5.48 Å)", "energy_meV_per_magnetic_atom": 0.8}, {"order": "spins opposed in 2/3 of the Mn–Mn pairs at 5.48 Å", "energy_meV_per_magnetic_atom": 6.6}]}, "ground_state": {"method": "r²SCAN", "program": "dft", "energy_above_hull_meV_per_atom": 26}, "notes_on_the_results": {"notes": ["By their coarse meshes of k-points, the list's energies can be several meV off.", "Another structure of this formula, one from Alexandria in space group P4/mmm, lies 11 meV per atom below the crystal.", "The magnetic order is undecided, since the lowest states are too close to rank with confidence. One of them has a net moment of 5.7 μB per formula unit, and the values are for another. Spins are opposed in half of the Mn–Mn pairs at 5.48 Å and in all at 7.75 Å. The spins form alternating (111) layers, 4.5 Å apart.", "This is the lowest state found from three collinear starts. The list's distances and energies, per Mn, are from rougher runs with fewer k-points, on the structure relaxed from parallel spins. With the full k-points, and relaxed only where that promised a gain, this state lies 1.7 meV per Mn below parallel spins. Relaxing this order promised next to no gain, so its structure is the one to which the parallel start relaxed."]}}